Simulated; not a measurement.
{"formula": "Cu3NiSe4", "space_group": "I-42m", "property": "plasma frequency and Fermi velocity", "method": {"name": "r²SCAN", "program": "The DFT code and BoltzTraP2 26.3.1", "known_error": "In our tests on 28 metals, its plasma frequencies missed the measured ones by 13% in the median and were mostly too high, most of all in the magnets Fe and FeSn, at 1.7 and 2.6 times the measured."}, "notes": ["BoltzTraP2 interpolated the bands from 2035 irreducible k-points. The sums over the Fermi surface are at 300 K, without spin–orbit coupling. The plasma frequency is Drude's, unscreened. All electrons are taken to have one mean free path λ, which isn't calculated. Correlations that make electrons heavier are left out.", "These are the figures of the magnetic order that is given, and can change much with that order.", "The remaining notes are on the crystal's structure and ground state.", "A non-collinear magnetic order, of which none was calculated, may be lower.", "Without a U, r²SCAN can turn an insulating sulfide or selenide with moments into a metal, as r²SCAN did GaV₄S₈ in our tests, though most such metals had no gap in HSE06 either.", "r²SCAN can give a metal moments that are too large, or that the real one lacks, and can choose the wrong order."], "caution": "The crystal's structure or ground state is in some doubt; see the notes after the results.", "structure": {"cell": {"a": 5.421, "c": 10.849}, "sites": [["Cu", "2a", 0, 0, 0], ["Cu", "4d", 0, 0.5, 0.25], ["Ni", "2b", 0, 0, 0.5], ["Se", "8i", 0.2443, 0.2443, 0.3775]], "relaxed_in": "r²SCAN", "starting_structure": "a calculated one from the Open Quantum Materials Database"}, "values": {"plasma_frequency_eV": 2.88, "rms_fermi_velocity_1e5_m_per_s": 3.0, "resistivity_times_mean_free_path_1e-16_ohm_m2": 19.1, "lowest_plasma_frequency_eV": 2.54, "highest_plasma_frequency_eV": 3.03, "resistivity_times_mean_free_path_along_best_axis_1e-16_ohm_m2": 17.3, "resistivity_times_mean_free_path_along_worst_axis_1e-16_ohm_m2": 24.0}, "ground_state": {"method": "r²SCAN", "program": "dft", "energy_above_hull_meV_per_atom": 47, "magnetic_order": "antiferromagnetic", "kind_of_order_is_decided_in_this_method": false}, "notes_on_the_results": {"notes": ["The plasma frequency is 3.03 eV in the ab plane and 2.54 along c, with a root mean square of 2.88. On their own k-mesh, these sums have 0.70 states per eV and atom at the Fermi level.", "The resistivity times λ is 17.3 × 10⁻¹⁶ Ω m² in the ab plane and 24.0 along c, with a harmonic mean of 19.1.", "The remaining notes are on the crystal's structure and ground state.", "The magnetic order is undecided, since the lowest states are too close to rank with confidence.", "In its magnetic order, a distortion strains the crystal by up to 0.4% and shifts atoms by up to 0.03 Å, which is averaged out in the structure that is given."]}, "run_times": {"this_property": ["r²SCAN single point with band energies, 16 runs (16 atoms, 300 k-points, spin-polarised): from 62 s (bands at 50 k-points) to 3.5 min (bands at 298 k-points) on 16 vCPUs (AMD EPYC), summing to 39 min.", "BoltzTraP2, band interpolation and Boltzmann transport, 5 runs (16 atoms, 20 bands): from 5 s (50 irreducible k-points) to 32 s (2,035 irreducible k-points) on 4 vCPUs (AMD EPYC), summing to 54 s.", "Together these used 10 vCPU-hours."]}}